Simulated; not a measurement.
{"formula": "RbTaH2Cl8", "space_group": "P-1", "property": "refractive index and optical absorption", "method": {"name": "r²SCAN+rVV10 by independent particles, moved to HSE06's gap, without excitons, local fields, phonons or spin–orbit coupling", "program": "dft", "known_error": "In our tests on 54 crystals with direct gaps over 1.2 eV, it missed the refractive index measured below the gap by 3% on average, while Abbe numbers were about a quarter too high, and absorption near the edge was often only half the measured."}, "notes": ["The onsets share the error of HSE06's gap. We have no test on such crystals, and in our tests on other compounds of early transition metals HSE06 was usually wider than the measured gap, mostly an edge of absorption, by 0.4 to 1.0 eV.", "Coordinates of k are in the reciprocal axes of the conventional cell.", "The remaining notes are on the crystal's structure and ground state.", "The gap of a halide in r²SCAN+rVV10 is typically 25 to 35% too narrow, by our tests."], "caution": "Some of these results are doubtful; see the notes after them.", "structure": {"cell": {"a": 6.18, "b": 6.574, "c": 8.081, "alpha": 75.19, "beta": 77.91, "gamma": 85.87}, "sites": [["Rb", "1a", 0, 0, 0], ["Ta", "1g", 0, 0.5, 0.5], ["H", "2i", 0.4294, 0.2902, 0.1895], ["Cl", "2i", 0.0563, 0.526, 0.7743], ["Cl", "2i", 0.1807, 0.8211, 0.3682], ["Cl", "2i", 0.3399, 0.3134, 0.4599], ["Cl", "2i", 0.4866, 0.2327, 0.043]], "relaxed_in": "r²SCAN+rVV10", "starting_structure": "a calculated one from the Alexandria database"}, "values": {"refractive_index_at_long_wavelengths": 1.8, "electronic_permittivity": 3.24, "refractive_index_at_589_nm": 1.86, "refractive_index_at_589_nm_by_polarisation": {"at 50° from a": 1.83, "at 42° from a": 1.84, "at 26° from c": 1.89}, "birefringence_at_long_wavelengths": 0.056, "birefringence_at_589_nm": 0.059, "abbe_number": 19, "onset_of_direct_absorption_at_1_per_μm_eV": 4.15, "onset_above_band_gap_eV": 0.1, "onset_of_direct_absorption_at_10_per_μm_eV": 4.28, "direct_absorption_at_589_nm_per_μm": 0, "efficiency_of_an_ideal_solar_cell_0.5_μm_thick_by_direct_absorption_percent": 0.0}, "ground_state": {"method": "r²SCAN+rVV10", "program": "dft", "energy_above_hull_meV_per_atom": 27, "magnetic_order": "none"}, "notes_on_the_results": {"notes": ["Every transition is moved up by 0.88 eV, which makes the least direct gap 4.11 eV, as in HSE06. The band gap in HSE06 is 4.05 eV, and without phonons nothing is absorbed between the two.", "The transition across r²SCAN+rVV10's least direct gap, at a point near k = (0.52, 0.03, 0.41), is weak: its Kane energy 2|p|²/m is 0.03 eV, as a mean over polarisations. The first transition at that point whose mean Kane energy is 1 eV or more lies 0.53 eV higher.", "Some polarisation reaches 1 per μm at 4.13 eV, and at 4.23 eV all of them do, a spread of 0.10 eV. The first polarisation lies at 28° from a and the last at 14° from c, 81° apart.", "Up to 11 eV, the mean ε₂, smoothed by 0.1 eV, has peaks of 6.5 at 5.0 eV, 0.33 at 6.3 eV, 2.6 at 7.9 eV and 3.8 at 9.4 eV.", "Spin–orbit coupling, which is left out, narrows the least direct gap by 0.07 eV, and may move the onsets by as much.", "The remaining notes are on the crystal's structure and ground state.", "The crystal's strongest bonds, judged by their lengths, formed layers before its relaxation, and now form a three-dimensional network."]}, "run_times": {"this_property": ["HSE06 single point with band energies (12 atoms, 18 k-points, bands at 11 k-points): 19 s on 16 vCPUs (Intel Xeon).", "r²SCAN+rVV10 single point with independent-particle optics (12 atoms, 60 k-points, 102 bands, k·p interpolation between the k-points): 31 s on 16 vCPUs (Intel Xeon).", "r²SCAN+rVV10 single point with independent-particle optics (12 atoms, 60 k-points, 1 k-point for the optics, 30 empty bands): 16 s on 16 vCPUs (Intel Xeon).", "Together these used 18 vCPU-minutes."]}}